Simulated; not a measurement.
{"formula": "K3Sc2PaS6", "space_group": "C2/m", "property": "magnetic ground state among collinear orders", "method": {"name": "r²SCAN", "program": "dft", "known_error": "On compounds of Ce, Yb and the actinides in our tests, it told rightly whether a magnet has a net moment or is an antiferromagnet in 29 of 41, and gave moments to 30 of 43 that have no magnetic order. Its competing phases and elements may have used any of our builds. Put on one zero, their energies agreed within 0.13 meV per atom in nine of ten, but about one magnetic run in fifty ended in another state."}, "notes": ["The moments are spins alone, and a site's is that within a sphere whose radius is about 0.4 of its atom's shortest bond.", "The values with spin–orbit coupling rest on a further run, with no atom moved and the spins started along c. All the others leave it out.", "Few compounds of Pa have been made, so a missing competing phase is likelier than usual.", "A partly filled 5f shell has several states in r²SCAN, and a calculation can end in one that is up to 0.1 eV per atom above the lowest, with another gap and another ranking of the magnetic orders.", "The moments on protactinium are the spins alone, without the orbital moment, which opposes the spin and is usually as large or larger. The real moments on protactinium, and their order, may be quite different, or they may vanish.", "r²SCAN puts the filled 5f levels of protactinium too high and the empty ones too low, which can close a gap.", "r²SCAN can give a metal moments that are too large, or that the real one lacks, and can choose the wrong order."], "caution": "Some of these results are doubtful; see the notes after them.", "values": {"magnetic_order": "antiferromagnetic", "kind_of_order_is_decided_in_this_method": true, "net_moment_μB_per_formula_unit": 0.0, "site_moments_μB": {"Sc": [0.17, -0.17], "Pa": [1.01, -1.01]}, "with_spin_orbit": {"sizes_of_spin_moments_μB": {"Sc": 0.17, "Pa": 0.9}}, "without_it_on_the_same_k_points": {"sizes_of_spin_moments_μB": {"Sc": 0.17, "Pa": 1.0}}, "list_of_orders": [{"order": "the ground state's order (spins opposed in none of the Pa–Pa pairs at 6.78 Å and all at 7.66 Å)", "energy_meV_per_magnetic_atom": -9.3}, {"order": "parallel spins", "energy_meV_per_magnetic_atom": 0}, {"order": "spins opposed in 2/3 of the Pa–Pa pairs at 6.78 Å and none at 7.66 Å", "energy_meV_per_magnetic_atom": 14.4}, {"order": "spins opposed in 2/3 of the Pa–Pa pairs at 6.78 Å and all at 7.66 Å", "energy_meV_per_magnetic_atom": 15.3}]}, "structure": {"cell": {"a": 6.777, "b": 11.741, "c": 7.659, "beta": 107.18}, "sites": [["K", "2a", 0, 0, 0], ["K", "4g", 0, 0.3345, 0], ["Sc", "4h", 0, 0.1668, 0.5], ["Pa", "2d", 0, 0.5, 0.5], ["S", "4i", 0.2219, 0, 0.6987], ["S", "8j", 0.2386, 0.3278, 0.699]], "relaxed_in": "r²SCAN", "starting_structure": "a calculated one from the Alexandria database"}, "ground_state": {"method": "r²SCAN", "program": "dft", "energy_above_hull_meV_per_atom": 34}, "notes_on_the_results": {"notes": ["By their coarse meshes of k-points, the list's energies can be several meV off.", "Spins are parallel out to 6.78 Å, and opposed in all of the Pa–Pa pairs at 7.66 Å and in all at 8.60 Å. The spins form alternating (001) layers, 7.3 Å apart. With its spins parallel, the net moment is 1.74 μB per formula unit, which counts the spin outside the spheres too.", "This is the lowest state found from seven collinear starts. The list's distances and energies, per Pa, are from rougher runs with fewer k-points, on the structure relaxed from parallel spins. With the full k-points, and relaxed only where that promised a gain, this state lies 7.3 meV per Pa below parallel spins. Relaxing this order promised next to no gain, so its structure is the one to which the parallel start relaxed. The list leaves out further states, from +24 up."]}}